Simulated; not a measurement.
{"formula": "Sr2TiGeO6", "space_group": "Fm-3m", "property": "orbital make-up of the electronic states", "method": {"name": "r²SCAN, with Löwdin's projections of the states", "program": "our DFT code", "known_error": "In our tests on 61 crystals, our DFT code and VASP agreed within 0.05 eV on a centre and 1 point on a share nine times in ten, but another choice of orbitals often changes a share by 10 to 60% of itself, and typically moves a centre by 0.1 eV, or by 0.3 for an early metal's d and 0.7 for a metal's p."}, "notes": ["Our DFT code projects the states on free atoms' orbitals, made orthogonal by Löwdin's method, and our own script averages over energy, so counts and shares are approximate.", "A shell's centre is the mean energy of the middle 80% of its filled states, over all its element's atoms, and its marks are the means around their 10% and 90% points. Its count includes its share of the bonds, so a formally empty shell has one too.", "What a shell has below the lowest energy that is counted, as in the 2s bands of N, O and F, is left out, so its count can be short.", "Energies are from the valence-band top, and states are counted down to −12 eV, or −17 for Ge 4s. A shell may have gaps between its marks, so its centre is a mean and needn't be a level. Weight in a distant band can pull a mark far out, and the centre too.", "The shares of the highest filled and the lowest empty state are means over any states that are degenerate with them. Those within 0.3 eV can differ, since a flatter band nearby can outweigh that state.", "The rest of the states lies in shells that aren't named, such as most elements' outer s, or in no orbital, as between the atoms. Most metals' empty p shells aren't projected on, so their neighbours' counts and shares take in part of that weight.", "The empty d shell of Sr is projected on for the shares, and not for the counts.", "The d shell of Sr is wide enough to take in part of the neighbours' states, so its weight in the filled states can be too high.", "The remaining notes are on the crystal's structure and ground state.", "In a wide-gap oxide of Ti, V, Nb, Ta, Mo or W, the gap in r²SCAN is typically 0 to 15% below the measured edge of absorption, by our tests."], "structure": {"cell": {"a": 7.705}, "sites": [["Sr", "8c", 0.25, 0.25, 0.25], ["Ti", "4a", 0, 0, 0], ["Ge", "4b", 0.5, 0.5, 0.5], ["O", "24e", 0.2539, 0, 0]], "relaxed_in": "r²SCAN", "starting_structure": "a calculated one from the Alexandria database"}, "values": {"filled_shells": {"Ti 3d": {"electrons_per_atom": 2.0, "centre_eV": -3.43, "lower_mark_eV": -5.5, "upper_mark_eV": -1.9}, "Ge 4s": {"electrons_per_atom": 0.6, "centre_eV": -7.74, "lower_mark_eV": -8.0, "upper_mark_eV": -7.4}, "Ge 4p": {"electrons_per_atom": 0.9, "centre_eV": -4.86, "lower_mark_eV": -5.4, "upper_mark_eV": -3.4}, "O 2p": {"electrons_per_atom": 5.1, "centre_eV": -2.37, "lower_mark_eV": -5.2, "upper_mark_eV": -0.7}}, "shares_within_0.3_eV_of_the_valence_band_top_percent": {"O 2p": 98, "Sr 4d": 2, "the rest": 1}, "shares_within_0.3_eV_of_the_conduction_band_bottom_percent": {"Ti 3d": 81, "O 2p": 13, "Sr 4d": 3, "Ge 4p": 1, "the rest": 3}, "shares_of_the_highest_filled_state_percent": {"O 2p": 99, "the rest": 1}, "shares_of_the_lowest_empty_state_percent": {"Ti 3d": 79, "O 2p": 14, "Sr 4d": 4, "the rest": 3}}, "ground_state": {"method": "r²SCAN", "program": "our DFT code", "energy_above_hull_meV_per_atom": 9, "magnetic_order": "none"}, "run_times": {"this_property": ["Our DFT code, r²SCAN single point with density of states, 2 runs (10 atoms, 6×6×6 k-mesh, 13×13×13 k-mesh for the density of states): 14 s each on 4 vCPUs (AMD EPYC).", "Of these, the runs added for the analysis of the shells (methods run: r²SCAN) used 56 vCPU-seconds.", "Of these, the runs added for the analysis of the band edges (methods run: r²SCAN) used 56 vCPU-seconds.", "A calculation may also rest on runs that weren't added for it."]}}